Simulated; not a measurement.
{"formula": "LaRuGe", "space_group": "P4/nmm", "property": "relaxed structure and formation energy", "method": {"name": "r²SCAN", "program": "dft", "known_error": "On alloys and other crystals with few anions or none in our tests, it missed measured formation enthalpies by 0.05 eV per atom and volumes by 1.5% on average."}, "notes": ["A learned potential took the relaxation's first steps, and DFT finished it. No distortion of lower symmetry was looked for, except any that an order of spins or orbitals brings, so the crystal may be unstable against one.", "The hull is built from a list of measured and predicted phases of these elements, in the same method. Most of those were relaxed by a learned potential and then loosely by DFT, which in a few left the potential's cell as it was.", "In our tests the cohesive energies of 22 transition metals missed by 0.4 eV per atom on average, and a compound carries its elements' errors in proportion.", "The states at the Fermi level are averaged over about 0.1 eV.", "The formation energy is relative to double hcp La, hcp Ru and diamond Ge."], "values": {"formation_energy_eV_per_atom": -0.743, "energy_above_hull_meV_per_atom": 0, "cohesive_energy_eV_per_atom": 5.45, "band_gap_eV": 0.0, "states_at_fermi_level_per_eV_per_atom": 0.81, "unenhanced_sommerfeld_coefficient_mJ_per_K2_per_mol_of_atoms": 1.91, "density_g_per_cm3": 7.8, "volume_Å3_per_atom": 22.2, "magnetic_order": "none", "dimensions_of_bonding": 3, "is_polar": false, "nearest_neighbours_Å": {"Ru–Ge": 2.52, "La–Ru": 3.07}, "neighbours": {"La": "4 Ru at 3.07 Å and 6 Ge (4 at 3.20, 1 at 3.45 and 1 at 3.62 Å)", "Ru": "4 Ge at 2.52 Å, 4 Ru at 3.07 Å and 4 La at 3.07 Å", "Ge": "4 Ru at 2.52 Å and 6 La (4 at 3.20, 1 at 3.45 and 1 at 3.62 Å)"}, "shortest_distances_of_other_pairs_Å": {"Ge–Ge": 3.99}, "lowest_mixture_of_other_formulas": [{"formula": "La3Ru2Ge2", "space_group": "Pbcm", "share_of_atoms": 0.583, "formation_energy_eV_per_atom": -0.709, "structure_is_by_analogy": true}, {"formula": "LaRu2Ge2", "space_group": "I4/mmm", "share_of_atoms": 0.417, "formation_energy_eV_per_atom": -0.738, "structure_is_from": "the Materials Project"}], "energy_above_that_mixture_meV_per_atom": -23}, "structure": {"origin_choice": 2, "cell": {"a": 4.338, "c": 7.077}, "sites": [["La", "2c", 0.25, 0.25, 0.3073], ["Ru", "2a", 0.75, 0.25, 0], ["Ge", "2c", 0.25, 0.25, 0.8193]], "relaxed_in": "r²SCAN", "before_relaxation": {"source": "a calculated one from the Materials Project", "space_group": "P4/nmm", "origin_choice": 2, "cell": {"a": 4.342, "c": 7.048}, "sites": [["La", "2c", 0.25, 0.25, 0.3086], ["Ru", "2a", 0.75, 0.25, 0], ["Ge", "2c", 0.25, 0.25, 0.8187]]}}, "notes_on_the_results": {"notes": ["The strongest bonds, judged by their lengths, form a three-dimensional network, which would be layers without the La–Ge bonds of 3.62 Å or more.", "Learned potentials relaxed some other structures of this formula and put them higher, and DFT didn't calculate them. The nearest is in space group Pnma, and is estimated to lie about 60 meV per atom higher.", "The relaxed crystal is itself among the listed phases, one from the Materials Project, and the Materials Project or the COD lists a sample in its space group.", "No lower state came from starting with parallel or opposed spins."]}, "run_times": {"relaxation_and_ground_state": ["r²SCAN single point, 15 runs: from 5 s (6 atoms, 256 k-points, light settings) to 65 s (6 atoms, 256 k-points, spin-polarised, light settings) on 4 vCPUs (AMD EPYC), summing to 6.6 min.", "r²SCAN single point (12 atoms, 128 k-points, spin-polarised, light settings): 65 s on 16 vCPUs (Intel Xeon).", "r²SCAN relaxation (6 atoms, 294 k-points, 6 steps): 25 s on 4 vCPUs (AMD EPYC).", "r²SCAN single point with band energies (6 atoms, 384 k-points, bands at 160 k-points): 13 s on 4 vCPUs (AMD EPYC).", "Together these used 46 vCPU-minutes."]}}